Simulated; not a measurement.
{"material": "amorphous Ge₁₆Sb₁₆Se₆₈", "nominal_atomic_percent": {"Ge": 16.0, "Sb": 16.0, "Se": 68.0}, "how_its_cells_were_made": "A learned potential (a NEP) cooled 6 melts of about 100 atoms (starting temperature 1200 K) at 0.7 K/ps, under 0.3 GPa, and another, PET-MAD, annealed them. VASP, in r²SCAN+rVV10 without spin, then relaxed each glass's atoms and volume at 0 K. The melts were cooled under a load, which was chosen to bring six trial glasses near their measured densities. So fast a quench leaves more disorder than a real glass has, and the composition may really crystallise or unmix.", "cells": 6, "density": {"method": "The volume that VASP's r²SCAN+rVV10 gave after the learned potential's quench.", "known_error": "It was about 4% under the measured density in 32 chalcogenide glasses and films.", "g_per_cm3": 4.56}, "thermal_conductivity": {"method": "Calculated by the harmonic theory of Allen and Feldman, in r²SCAN+rVV10 without spin, by our plane-wave PAW DFT code. That relaxed each cell's atoms again at its volume, to 0.003 eV/Å, and found its force constants by perturbation theory, at 300 eV and Γ. They were interpolated to 4×4×4 wavevectors, with the long-ranged forces of the Born charges. Those forces are left out in cell 6, where the filled and empty levels at that k-point, which may be a defect's, lie within 0.5 eV, and the levels there are smeared by 0.05 eV. A mode's diffusivity sums its couplings to the others by the heat flux, and we gave that sum's delta function a Gaussian's standard deviation of 0.36 to 0.38 meV, which is four spacings of the lower half of the modes. The modes have Bose–Einstein statistics, and the structure is frozen at every temperature. Anharmonicity, the long free paths of sound waves, any electrons' heat and a film's interfaces are left out.", "known_error": "It usually reads low, and it failed its check on changes. For about 35 chalcogenide glasses and films at room temperature, it gave a median of about 0.75 of the measured value, and 0.6 to 1.15 for eight in ten. Most bulk selenides read about 0.7, as did Ge₂Sb₂Te₅, the best-measured film, while one laboratory's films and two Te-rich glasses mostly read high. It followed the changes among bulk Ge–Ga–Se glasses, but among like tellurides it did worse than assuming none. Other temperatures are unchecked, and many such glasses soften or crystallise below 600 K.", "numerical_tests": "In tests on about ten chalcogenide cells, another k-point moved the value at 300 K by up to 4%, and the recommended 500 eV by about 1% at most. Leaving out the Born charges' forces lowered it by 2 to 6%. VASP's force constants, with our own sum, gave 7% more in one cell. Twice the atoms moved GeSe₂'s by −1 ± 3%.", "cautions": ["Some of these results are doubtful; see the notes after them."], "at_300_k_w_per_m_k": 0.136, "its_standard_error_over_the_cells": 0.003, "by_cell_at_300_k_w_per_m_k": {"1": 0.139, "2": 0.144, "3": 0.131, "4": 0.127, "5": 0.138, "6": 0.139}, "thermal_diffusivity_at_300_k_mm2_per_s": 0.107, "by_temperature_w_per_m_k": {"100 K": 0.124, "150 K": 0.131, "200 K": 0.134, "250 K": 0.135, "300 K": 0.136, "400 K": 0.137, "500 K": 0.138, "600 K": 0.138}, "notes_on_the_results": {"cautions": ["In cell 6, some interpolated modes away from Γ are imaginary, and are left out."]}}, "minimum_thermal_conductivity": {"method": "Cahill and Pohl's formula, for comparison, with the speeds of sound from Voigt's averages of VASP's r²SCAN+rVV10 elastic constants. For those a learned potential proposed how the ions follow a strain.", "known_error": "It reads high. For about 35 chalcogenides, the value at 300 K was a median 1.3 times the measured one, and 1.1 to 2.1 for eight in ten. Such cells' Young's moduli average about 14% under the measured ones, so the speeds are probably a little low.", "longitudinal_and_transverse_speeds_km_per_s": [2.13, 1.16], "at_300_k_w_per_m_k": 0.25, "at_high_temperature_w_per_m_k": 0.25}, "thermodynamics": {"method": "Our harmonic sums over the same r²SCAN+rVV10 modes of our DFT code, at constant volume.", "known_error": "They weren't checked against measurements. They leave out anharmonicity, expansion, the glass transition and the configurational entropy.", "heat_capacity_j_per_g_k": {"100 K": 0.208, "150 K": 0.246, "200 K": 0.264, "250 K": 0.274, "300 K": 0.28, "400 K": 0.286, "500 K": 0.289, "600 K": 0.29}, "vibrational_entropy_at_300_k_j_per_k_and_mole_of_atoms": 42.2, "zero_point_energy_mev_per_atom": 25.8}, "vibrations": {"method": "Our sums over the same harmonic r²SCAN+rVV10 modes and Allen–Feldman diffusivities of our DFT code, with the cells pooled. A participation ratio is 1 where all atoms share a mode's energy equally.", "known_error": "They weren't checked against measurements. In four cells of various glasses, VASP's wavenumbers agreed within about 5 cm⁻¹ (root mean square). So small a cell describes the lowest band poorly, and overstates a localised mode's participation ratio.", "columns": ["per cent of the modes", "their mean diffusivity in mm²/s", "per cent of the conductivity at 300 K", "their mean participation ratio at Γ", "per cent of the infrared intensity at Γ, by the Born charges of cells 1, 2, 3, 4 and 5"], "by_wavenumber_per_cm": {"0 to 20": [2.9, 0.45, 13.1, 0.42, 0.2], "20 to 40": [9.0, 0.268, 23.8, 0.48, 1.1], "40 to 60": [10.9, 0.195, 20.8, 0.47, 2.5], "60 to 80": [11.5, 0.144, 16.1, 0.45, 3.5], "80 to 100": [10.6, 0.104, 10.7, 0.42, 4.0], "100 to 120": [8.3, 0.067, 5.3, 0.32, 5.7], "120 to 140": [5.2, 0.037, 1.8, 0.23, 3.7], "140 to 160": [1.7, 0.015, 0.2, 0.09, 3.3], "160 to 180": [2.7, 0.025, 0.6, 0.08, 9.2], "180 to 200": [8.2, 0.035, 2.7, 0.18, 16.6], "200 to 220": [6.8, 0.027, 1.7, 0.16, 8.3], "220 to 240": [3.9, 0.011, 0.4, 0.07, 3.9], "240 to 260": [4.1, 0.016, 0.6, 0.08, 11.1], "260 to 280": [5.6, 0.021, 1.0, 0.1, 10.7], "280 to 300": [5.3, 0.021, 0.9, 0.1, 10.9], "300 to 320": [3.1, 0.012, 0.3, 0.07, 5.3], "320 to 340": [0.2, 0.0, 0.0, 0.04, 0.1]}}, "dielectric_response": {"method": "Perturbation theory in r²SCAN+rVV10 by our DFT code, on one shifted k-point, with the ions' part from the harmonic modes at Γ. One soft mode can dominate that part in a cell, so these are medians over cells 1, 2, 3, 4 and 5.", "known_error": "These weren't checked against measurements, and defect levels in a quenched cell's gap can inflate them. In 99 chalcogenide cells the electronic constant was a median 6% above that of a method in VASP, and the static one 9%. In cell 3, the program warned that the k-points may be too few for this response.", "electronic_dielectric_constant": 7.62, "static_dielectric_constant": 12.7, "mean_born_charges_e": {"Ge": 2.47, "Sb": 2.73, "Se": -1.22}}, "run_times": ["r²SCAN+rVV10 relaxation, perturbation theory with a field and Allen–Feldman sums in our DFT code, 5 runs (100 atoms): 1,124 to 1,467 s each on 16 vCPUs (AMD EPYC).", "r²SCAN+rVV10 relaxation, perturbation theory and Allen–Feldman sums in our DFT code (100 atoms): 1,026 s on 16 vCPUs (AMD EPYC)."]}